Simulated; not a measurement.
{"material": "Ti on AlAs(001)", "family": "semiconductors under one contact", "design": {"semiconductor": "AlAs", "face": "(001)", "contact": "Ti"}, "name": "Ti on AlAs(001)", "semiconductor": "AlAs", "semiconductor_face": "(001)", "contact": "Ti", "contact_structure": "hcp", "contact_space_group": "P6_3/mmc", "spin": "none, so any magnetic order is left out", "terminating_element": null, "segregated_element": null, "method": "Periodic cells of alternating semiconductor and contact, each with two interfaces and its own orientation of the contact, which takes the strain. The learned potential PET-MAD chose each cell's endings and arrangement. Our DFT code then relaxed all but the semiconductor's middle in r²SCAN (PAW, 480 eV). A barrier joins r²SCAN's Fermi level to the bulk's HSE06 band edges through the electrostatic potential in that middle, with spin–orbit coupling in the valence edge. It and the interface energy are means of the cell's two interfaces. The interface energy is against the bulk semiconductor and the strained contact, whose strain energy is the learned potential's, at the chemical potentials given, and against the pure element for any added atoms. A relaxation has settled once its forces are under 0.12 eV/Å and the next step promises under 0.03 eV, or once they are under 0.35 eV/Å and two steps have gained under 0.03 eV.", "check_against_measurements": {"summary": "The calculated electron barriers were compared with 84 published values, for cleanly laid metals and a few silicides on 16 semiconductors, and their difference between two semiconductors under one contact was 0.42 eV off (root mean square), or 0.38 eV without two partly finished cases. Diamond, SiC, GaN and ZnO were then set aside, as their barriers had been 0.6 to 1.2 eV off in separate checks of changing the contact, and on the other eleven it was 0.30 eV off, against 0.58 eV for predicting none, with barriers that were 0.16 eV too low on average, and nearly 0.4 eV on ZnS, ZnTe and CdTe. The difference between two contacts on one III–V crystal was worse than predicting none, and so was that between two nitrides or other such compounds on Si or Ge. On Ge, counting a later comparison, six of the seven contacts that were calculated under 0.35 eV measure 0.49 to 0.60. The ordered alloys, InAs, GaSb, AlSb, AlP, BP, BAs, BeTe, CdSe, the polar faces of CdS, compound contacts on any of these but Si and Ge, hole barriers, interface energies and the effect of changing the face are unchecked.", "properties": {"electron barrier": {"bar": "missed, with an error in a change of 0.42 eV, against a bar of 0.40 and 1.50 for predicting no change, once two partly finished cases are counted", "least_change_taken_as_resolved": "0.45 eV"}}, "failed": {"a barrier's change between two contacts on one III–V crystal": "an error in a change of 0.22 eV, against a bar of 0.40 and 0.17 for predicting no change", "a barrier's change between two nitrides or other such compounds on Si or Ge": "an error in a change of 0.36 eV, against a bar of 0.40 and 0.26 for predicting no change"}}, "notes": ["arsenic's chemical potential is against its layers as r²SCAN relaxed them, which lie much further apart than in grey arsenic", "every interface is clean and at 0 K; the search lets the outer 3 to 4 Å of each crystal mix, which for a reactive metal can take up most or all of the contact, as that may be only 11 Å thick", "the search is short and can miss the lowest arrangement, and the barriers have no image lowering or band bending", "the k-mesh is shifted to leave out the zone's centre, so states at a band's very edge aren't sampled; a negative barrier means that the Fermi level lies in the band, and its size is rough", "VASP supplied the band edges' small steps from the k-mesh to the true extrema, and the spin–orbit shift"], "caution": "Some of these results are doubtful; see the notes after them.", "electron_barrier_eV": 0.76, "hole_barrier_eV": 1.23, "hse06_band_gap_eV": 1.99, "interface_energy_J_per_m2": -0.24, "values_are": "means over the cells", "cells_without_a_result": 0, "barrier_standard_error_eV": 0.08, "barrier_standard_error_is": "from the difference between a cell's two interfaces", "chemical_potentials_against_the_elements_eV": {"Al": -0.63, "As": -0.63, "Ti": 0.0}, "cells": [{"contact_face": "(10-10)", "contact_strains_percent": [1.9, -3.3], "area_angstrom2": 80.6, "formula": "Al40As46Ti59", "electron_barrier_eV": 0.89, "hole_barrier_eV": 1.1, "interface_energy_J_per_m2": -0.44, "rough_electron_barriers_at_the_semiconductors_upper_and_lower_faces_from_the_field_in_its_middle_eV": [0.79, 0.99], "k_mesh": [4, 4, 1], "largest_force_eV_per_angstrom": 0.062, "relaxation_settled": true, "thickest_mixed_layer_angstrom": 2.7, "contact_atoms": 59, "contact_atoms_over_3.6_angstrom_from_the_semiconductors": 24, "structure_from_the_learned_potential": {"lattice_angstrom": [[4.014, 8.028, 0.0], [-8.028, 4.014, 0.0], [-1.502, -2.989, 36.33]], "species": ["Ti", "Ti", "Ti", "Ti", "Ti", "Ti", "As", "Ti", "As", "Ti", "Ti", "Ti", "As", "As", "Ti", "Ti", "Ti", "As", "Ti", "Ti", "Ti", "Al", "Al", "Al", "Al", "Al", "As", "As", "As", "As", "As", "Al", "Al", "Al", "Al", "Al", "As", "As", "As", "As", "As", "Al", "Al", "Al", "Al", "Al", "As", "As", "As", "As", "As", "Al", "Al", "Al", "Al", "Al", "As", "As", "As", "As", "As", "Al", "Al", "Al", "Al", "Al", "As", "As", "As", "As", "As", "Al", "Al", "Al", "Al", "Al", "As", "As", "As", "As", "As", "Al", "Al", "Al", "Al", "Al", "As", "As", "As", "As", "As", "Al", "Al", "Al", "Al", "Al", "Ti", "Ti", "As", "Ti", "As", "As", "As", "Ti", "Ti", "Ti", "Ti", "As", "As", "Ti", "Ti", "Ti", "Ti", "Ti", "Ti", "Ti", "Ti", "Ti", "Ti", "Ti", "Ti", "Ti", "Ti", "Ti", "Ti", "Ti", "Ti", "Ti", "Ti", "Ti", "Ti", "Ti", "Ti", "Ti", "Ti", "Ti", "Ti", "Ti", "Ti", "Ti", "Ti", "Ti", "Ti", "Ti", "Ti"], "cartesian_positions_angstrom": [[-0.1, 1.288, -14.386], [-1.043, 9.237, -14.436], [-3.862, 3.864, -13.872], [2.594, 6.811, -13.934], [1.314, 4.157, -14.404], [-2.042, 6.238, -14.075], [-1.22, 3.671, -13.587], [-5.669, 5.893, -13.56], [0.121, 7.385, -13.114], [-3.958, 8.284, -13.495], [-2.642, 10.873, -13.271], [-2.416, 1.475, -12.7], [3.694, 8.221, -11.953], [-4.56, 2.424, -11.758], [0.21, 2.594, -11.714], [0.416, 5.225, -11.977], [-1.88, 8.132, -11.522], [-3.651, 6.097, -11.97], [-2.358, 4.015, -11.269], [-5.72, 4.594, -11.132], [-5.425, 7.602, -10.892], [-4.325, 9.869, -11.358], [1.623, 5.978, -9.653], [-1.479, 1.939, -9.747], [-1.043, 5.968, -9.771], [-6.932, 6.047, -9.23], [-1.944, 8.106, -8.795], [-6.073, 3.849, -8.614], [-2.154, 4.06, -8.574], [2.1, 4.019, -8.28], [1.998, 8.018, -8.398], [-3.806, 7.98, -7.115], [-0.085, 8.087, -7.144], [-0.093, 4.02, -7.092], [-3.976, 11.985, -7.08], [-4.133, 4.044, -7.117], [-0.016, 10.064, -5.689], [-4.0, 6.012, -5.674], [-3.98, 9.983, -5.674], [-0.008, 1.988, -5.682], [-0.026, 6.063, -5.701], [2.007, 6.021, -4.257], [-2.007, 2.007, -4.257], [-2.007, 6.021, -4.257], [-2.007, 10.034, -4.257], [-6.021, 6.021, -4.257], [2.007, 8.028, -2.838], [-2.007, 4.014, -2.838], [-2.007, 8.028, -2.838], [-6.021, 4.014, -2.838], [2.007, 4.014, -2.838], [-4.014, 8.028, -1.419], [4.014, 8.028, -1.419], [0.0, 4.014, -1.419], [0.0, 8.028, -1.419], [-4.014, 4.014, -1.419], [-4.014, 10.034, 0.0], [0.0, 2.007, 0.0], [0.0, 6.021, 0.0], [-4.014, 2.007, 0.0], [-4.014, 6.021, 0.0], [-2.007, 6.021, 1.419], [-2.007, 10.034, 1.419], [-6.021, 6.021, 1.419], [2.007, 6.021, 1.419], [-2.007, 2.007, 1.419], [-2.007, 8.028, 2.838], [-6.021, 4.014, 2.838], [2.007, 4.014, 2.838], [2.007, 8.028, 2.838], [-2.007, 4.014, 2.838], [0.0, 4.014, 4.257], [0.0, 8.028, 4.257], [-4.014, 4.014, 4.257], [-4.014, 8.028, 4.257], [0.0, 0.0, 4.257], [-0.095, 6.02, 5.674], [-3.978, 2.011, 5.687], [-3.989, 6.009, 5.733], [-3.932, 10.032, 5.666], [-0.057, 2.011, 5.678], [1.998, 6.054, 6.906], [-6.074, 5.959, 7.036], [-1.919, 10.017, 7.14], [-2.018, 2.069, 7.165], [-2.024, 6.024, 7.266], [1.949, 4.042, 8.27], [2.026, 7.989, 8.405], [-5.948, 4.016, 8.533], [-1.87, 8.073, 8.702], [-2.07, 3.982, 8.801], [-3.978, 11.288, 9.616], [-4.164, 8.388, 9.708], [0.125, 4.77, 9.747], [0.361, 7.452, 10.113], [-4.189, 4.593, 10.241], [-1.972, 8.266, 11.455], [2.729, 5.954, 11.629], [-4.308, 2.358, 11.656], [-1.599, 3.155, 11.621], [-0.612, 0.553, 11.776], [1.01, 3.79, 11.906], [-2.443, 5.638, 11.917], [-4.643, 6.863, 12.074], [-2.56, 11.25, 12.501], [-0.052, 6.094, 12.31], [1.097, 8.575, 12.726], [-3.677, 8.9, 13.326], [-5.535, 5.198, 13.593], [-3.406, 3.899, 13.736], [0.181, 2.106, 13.757], [3.168, 7.338, 14.211], [-1.055, 9.51, 14.206], [1.724, 4.89, 14.262], [-2.124, 6.855, 14.238], [0.464, 7.254, 15.24], [-0.968, 4.316, 15.197], [-2.29, 1.691, 15.164], [-6.209, 3.95, 15.538], [-4.685, 6.925, 15.166], [-3.384, 9.457, 15.732], [-3.034, 5.332, 16.584], [1.041, 3.147, 16.622], [-4.267, 2.578, 16.904], [-0.412, 0.725, 16.963], [-1.652, 8.032, 16.93], [2.413, 6.063, 16.827], [-5.551, 5.013, 17.876], [-1.653, 3.204, 17.902], [-2.935, 10.458, 18.031], [0.93, 8.142, 17.982], [-4.404, 7.721, 17.926], [-0.254, 5.574, 17.534], [-3.602, 4.312, 19.684], [0.46, 2.167, 19.372], [-0.895, 9.591, 19.582], [3.204, 7.468, 19.592], [-2.155, 6.602, 19.212], [1.659, 4.989, 19.523], [-6.183, 3.827, 20.511], [-2.341, 1.667, 20.202], [-3.495, 8.944, 20.496], [0.163, 7.177, 20.647], [-5.061, 6.701, 20.559], [-1.028, 4.27, 20.546]]}, "structure_relaxed_in_r2scan": {"lattice_angstrom": [[4.014, 8.028, 0.0], [-8.028, 4.014, 0.0], [-1.535, -3.118, 36.349]], "species": ["Ti", "Ti", "Ti", "Ti", "Ti", "Ti", "As", "Ti", "As", "Ti", "Ti", "Ti", "As", "As", "Ti", "Ti", "Ti", "As", "Ti", "Ti", "Ti", "Al", "Al", "Al", "Al", "Al", "As", "As", "As", "As", "As", "Al", "Al", "Al", "Al", "Al", "As", "As", "As", "As", "As", "Al", "Al", "Al", "Al", "Al", "As", "As", "As", "As", "As", "Al", "Al", "Al", "Al", "Al", "As", "As", "As", "As", "As", "Al", "Al", "Al", "Al", "Al", "As", "As", "As", "As", "As", "Al", "Al", "Al", "Al", "Al", "As", "As", "As", "As", "As", "Al", "Al", "Al", "Al", "Al", "As", "As", "As", "As", "As", "Al", "Al", "Al", "Al", "Al", "Ti", "Ti", "As", "Ti", "As", "As", "As", "Ti", "Ti", "Ti", "Ti", "As", "As", "Ti", "Ti", "Ti", "Ti", "Ti", "Ti", "Ti", "Ti", "Ti", "Ti", "Ti", "Ti", "Ti", "Ti", "Ti", "Ti", "Ti", "Ti", "Ti", "Ti", "Ti", "Ti", "Ti", "Ti", "Ti", "Ti", "Ti", "Ti", "Ti", "Ti", "Ti", "Ti", "Ti", "Ti", "Ti", "Ti"], "cartesian_positions_angstrom": [[0.042, 1.474, -14.431], [-1.022, 9.208, -14.403], [-3.894, 3.863, -13.92], [2.785, 7.075, -14.421], [1.381, 4.531, -14.184], [-1.97, 6.24, -14.165], [-1.223, 3.712, -13.62], [-5.607, 6.056, -13.55], [0.327, 7.23, -13.329], [-3.803, 8.243, -13.626], [-2.642, 10.836, -13.303], [-2.407, 1.476, -12.812], [3.746, 8.239, -12.084], [-4.564, 2.394, -11.786], [0.146, 2.646, -11.696], [0.114, 5.271, -11.783], [-1.598, 7.984, -11.666], [-3.602, 6.134, -11.975], [-2.37, 4.03, -11.254], [-5.743, 4.644, -11.252], [-5.454, 7.57, -10.967], [-5.066, 9.907, -11.984], [1.54, 5.999, -9.656], [-1.522, 1.882, -9.776], [-1.185, 5.986, -9.596], [-6.921, 6.033, -9.255], [-1.949, 8.18, -8.801], [-6.055, 3.824, -8.662], [-2.139, 3.986, -8.51], [2.11, 4.035, -8.324], [2.007, 8.001, -8.383], [-3.791, 7.996, -7.13], [-0.098, 8.094, -7.153], [-0.061, 4.016, -7.067], [-3.944, 11.985, -7.106], [-4.162, 4.047, -7.114], [-0.018, 10.065, -5.68], [-4.002, 6.026, -5.677], [-3.981, 9.994, -5.674], [-0.003, 1.982, -5.675], [-0.022, 6.063, -5.692], [2.007, 6.021, -4.257], [-2.007, 2.007, -4.257], [-2.007, 6.021, -4.257], [-2.007, 10.034, -4.257], [-6.021, 6.021, -4.257], [2.007, 8.028, -2.838], [-2.007, 4.014, -2.838], [-2.007, 8.028, -2.838], [-6.021, 4.014, -2.838], [2.007, 4.014, -2.838], [-4.014, 8.028, -1.419], [4.014, 8.028, -1.419], [0.0, 4.014, -1.419], [0.0, 8.028, -1.419], [-4.014, 4.014, -1.419], [-4.014, 10.034, 0.0], [0.0, 2.007, 0.0], [0.0, 6.021, 0.0], [-4.014, 2.007, 0.0], [-4.014, 6.021, 0.0], [-2.007, 6.021, 1.419], [-2.007, 10.034, 1.419], [-6.021, 6.021, 1.419], [2.007, 6.021, 1.419], [-2.007, 2.007, 1.419], [-2.007, 8.028, 2.838], [-6.021, 4.014, 2.838], [2.007, 4.014, 2.838], [2.007, 8.028, 2.838], [-2.007, 4.014, 2.838], [0.0, 4.014, 4.257], [0.0, 8.028, 4.257], [-4.014, 4.014, 4.257], [-4.014, 8.028, 4.257], [0.0, 0.0, 4.257], [-0.087, 6.023, 5.657], [-3.962, 2.01, 5.684], [-3.999, 6.014, 5.726], [-3.929, 10.032, 5.655], [-0.064, 2.012, 5.671], [2.002, 6.056, 6.901], [-6.087, 5.969, 7.039], [-1.915, 10.027, 7.121], [-2.009, 2.067, 7.192], [-2.014, 6.005, 7.239], [1.89, 4.063, 8.271], [2.046, 7.97, 8.413], [-5.949, 4.01, 8.514], [-1.87, 8.055, 8.642], [-2.102, 4.014, 8.796], [-3.945, 11.267, 9.631], [-4.161, 8.104, 9.676], [0.081, 4.768, 9.796], [0.334, 7.417, 10.07], [-4.203, 4.756, 10.167], [-1.96, 8.315, 11.413], [2.734, 5.895, 11.586], [-4.312, 2.408, 11.629], [-1.601, 3.158, 11.742], [-0.593, 0.581, 11.74], [1.007, 3.796, 11.917], [-2.39, 5.61, 12.008], [-4.594, 6.85, 12.071], [-2.561, 11.278, 12.458], [0.01, 6.186, 12.345], [1.116, 8.626, 12.663], [-3.659, 8.896, 13.256], [-5.534, 5.226, 13.586], [-3.436, 3.882, 13.788], [0.161, 2.113, 13.766], [3.15, 7.316, 14.153], [-1.025, 9.489, 14.152], [1.776, 4.878, 14.253], [-2.145, 6.897, 14.239], [0.472, 7.232, 15.165], [-0.959, 4.395, 15.146], [-2.257, 1.684, 15.157], [-6.261, 3.985, 15.524], [-4.672, 6.91, 15.209], [-3.32, 9.42, 15.65], [-3.02, 5.388, 16.674], [1.012, 3.181, 16.667], [-4.263, 2.625, 16.877], [-0.377, 0.726, 17.042], [-1.595, 8.041, 16.944], [2.461, 6.147, 16.758], [-5.565, 5.039, 17.882], [-1.617, 3.171, 17.776], [-2.89, 10.416, 18.001], [0.973, 8.266, 17.889], [-4.356, 7.819, 17.843], [-0.238, 5.636, 17.528], [-3.627, 4.091, 19.572], [0.46, 2.185, 19.456], [-0.917, 9.518, 19.566], [3.048, 7.351, 19.446], [-2.211, 6.654, 19.257], [1.651, 4.888, 19.424], [-6.399, 3.77, 20.454], [-2.285, 1.599, 20.208], [-3.524, 8.935, 20.489], [0.21, 7.095, 20.586], [-4.91, 6.511, 20.374], [-1.035, 4.304, 20.373]]}}, {"contact_face": "(10-11)", "contact_strains_percent": [4.7, -0.9], "area_angstrom2": 48.3, "formula": "Al23As27Ti39", "electron_barrier_eV": 0.6, "hole_barrier_eV": 1.39, "interface_energy_J_per_m2": -0.28, "rough_electron_barriers_at_the_semiconductors_upper_and_lower_faces_from_the_field_in_its_middle_eV": [0.52, 0.69], "k_mesh": [6, 4, 1], "largest_force_eV_per_angstrom": 0.069, "relaxation_settled": true, "thickest_mixed_layer_angstrom": 2.4, "contact_atoms": 39, "contact_atoms_over_3.6_angstrom_from_the_semiconductors": 20, "structure_from_the_learned_potential": {"lattice_angstrom": [[4.014, 4.014, 0.0], [-8.028, 4.014, 0.0], [-3.248, -0.246, 37.023]], "species": ["Ti", "Ti", "Ti", "Ti", "Ti", "Ti", "As", "As", "As", "Ti", "Ti", "Ti", "Al", "Al", "As", "As", "As", "Al", "Al", "Al", "As", "As", "As", "Al", "Al", "Al", "As", "As", "As", "Al", "Al", "Al", "As", "As", "As", "Al", "Al", "Al", "As", "As", "As", "Al", "Al", "Al", "As", "As", "As", "Al", "Al", "Al", "As", "As", "As", "Al", "Al", "Al", "Ti", "As", "As", "Ti", "Ti", "Ti", "Ti", "Ti", "As", "Ti", "Ti", "Ti", "Ti", "Ti", "Ti", "Ti", "Ti", "Ti", "Ti", "Ti", "Ti", "Ti", "Ti", "Ti", "Ti", "Ti", "Ti", "Ti", "Ti", "Ti", "Ti", "Ti", "Ti"], "cartesian_positions_angstrom": [[-2.511, 2.352, -13.64], [0.2, 0.963, -13.635], [-4.942, 3.791, -13.477], [-2.516, 5.431, -13.272], [-0.124, 3.939, -13.299], [2.528, 2.624, -12.91], [-0.353, 5.967, -11.586], [-4.009, 5.318, -11.21], [0.262, 2.246, -11.339], [-6.948, 3.788, -11.43], [2.052, 4.77, -11.241], [-2.132, 3.422, -11.164], [2.208, 2.099, -9.764], [-1.934, 5.932, -9.645], [2.032, 4.2, -8.611], [-6.079, 4.039, -8.468], [-1.967, 3.81, -8.545], [-3.961, 3.997, -7.109], [0.038, 3.997, -7.144], [3.937, 4.041, -7.066], [-4.023, 6.014, -5.699], [0.01, 2.03, -5.675], [-4.014, 1.988, -5.705], [-2.007, 2.007, -4.257], [-2.007, 6.021, -4.257], [2.007, 2.007, -4.257], [-2.007, 4.014, -2.838], [-6.021, 4.014, -2.838], [2.007, 4.014, -2.838], [0.0, 0.0, -1.419], [0.0, 4.014, -1.419], [-4.014, 4.014, -1.419], [0.0, 2.007, 0.0], [-4.014, 2.007, 0.0], [-4.014, 6.021, 0.0], [-2.007, 6.021, 1.419], [2.007, 2.007, 1.419], [-2.007, 2.007, 1.419], [-6.021, 4.014, 2.838], [2.007, 4.014, 2.838], [-2.007, 4.014, 2.838], [0.0, 4.014, 4.257], [-4.014, 4.014, 4.257], [0.0, 0.0, 4.257], [-4.008, 1.986, 5.682], [-4.026, 6.03, 5.711], [0.009, 2.017, 5.691], [-1.998, 2.014, 7.078], [-1.996, 5.98, 7.087], [1.988, 2.032, 7.131], [-5.954, 3.978, 8.454], [1.853, 4.091, 8.596], [-2.131, 3.969, 8.604], [-3.998, 7.908, 9.728], [-4.159, 3.822, 10.185], [-0.353, 4.438, 10.293], [-1.998, 2.008, 10.529], [0.68, 1.975, 10.825], [-3.385, 6.22, 11.516], [-0.909, 6.36, 12.354], [-0.339, 0.33, 12.568], [-5.57, 5.406, 12.73], [-2.739, 4.095, 12.764], [-0.044, 3.218, 12.864], [-2.564, 1.456, 12.965], [-3.162, 6.464, 14.336], [2.225, 3.605, 14.717], [-0.582, 5.14, 14.746], [-4.7, 3.974, 14.972], [0.671, 1.222, 15.054], [-1.884, 2.595, 15.171], [-2.447, 4.695, 16.841], [-5.132, 6.012, 16.858], [0.246, 3.37, 16.886], [-3.939, 2.189, 17.297], [-6.618, 3.471, 17.147], [-1.275, 0.84, 17.293], [-4.412, 4.28, 19.007], [0.976, 1.598, 19.049], [-1.711, 2.933, 19.069], [-1.91, 5.789, 19.412], [-4.573, 7.145, 19.425], [0.776, 4.418, 19.505], [-6.333, 3.888, 21.252], [-0.983, 1.203, 21.344], [-3.736, 2.486, 21.22], [-3.891, 5.412, 21.533], [1.493, 2.689, 21.646], [-1.294, 4.001, 21.676]]}, "structure_relaxed_in_r2scan": {"lattice_angstrom": [[4.014, 4.014, 0.0], [-8.028, 4.014, 0.0], [-3.447, -0.232, 36.993]], "species": ["Ti", "Ti", "Ti", "Ti", "Ti", "Ti", "As", "As", "As", "Ti", "Ti", "Ti", "Al", "Al", "As", "As", "As", "Al", "Al", "Al", "As", "As", "As", "Al", "Al", "Al", "As", "As", "As", "Al", "Al", "Al", "As", "As", "As", "Al", "Al", "Al", "As", "As", "As", "Al", "Al", "Al", "As", "As", "As", "Al", "Al", "Al", "As", "As", "As", "Al", "Al", "Al", "Ti", "As", "As", "Ti", "Ti", "Ti", "Ti", "Ti", "As", "Ti", "Ti", "Ti", "Ti", "Ti", "Ti", "Ti", "Ti", "Ti", "Ti", "Ti", "Ti", "Ti", "Ti", "Ti", "Ti", "Ti", "Ti", "Ti", "Ti", "Ti", "Ti", "Ti", "Ti"], "cartesian_positions_angstrom": [[-2.305, 2.317, -13.563], [0.374, 0.853, -13.698], [-4.86, 3.729, -13.498], [-2.532, 5.441, -13.322], [-0.058, 3.974, -13.322], [2.564, 2.605, -12.872], [-0.376, 5.933, -11.579], [-3.975, 5.282, -11.201], [0.177, 2.21, -11.461], [-6.853, 3.76, -11.398], [2.01, 4.71, -11.187], [-2.185, 3.384, -11.106], [2.162, 2.096, -9.846], [-1.958, 5.931, -9.585], [2.029, 4.164, -8.586], [-6.073, 4.073, -8.459], [-1.969, 3.808, -8.493], [-3.974, 4.012, -7.102], [0.044, 3.988, -7.132], [3.942, 4.035, -7.073], [-4.021, 6.02, -5.681], [0.005, 2.018, -5.658], [-4.016, 1.991, -5.692], [-2.007, 2.007, -4.257], [-2.007, 6.021, -4.257], [2.007, 2.007, -4.257], [-2.007, 4.014, -2.838], [-6.021, 4.014, -2.838], [2.007, 4.014, -2.838], [0.0, 0.0, -1.419], [0.0, 4.014, -1.419], [-4.014, 4.014, -1.419], [0.0, 2.007, 0.0], [-4.014, 2.007, 0.0], [-4.014, 6.021, 0.0], [-2.007, 6.021, 1.419], [2.007, 2.007, 1.419], [-2.007, 2.007, 1.419], [-6.021, 4.014, 2.838], [2.007, 4.014, 2.838], [-2.007, 4.014, 2.838], [0.0, 4.014, 4.257], [-4.014, 4.014, 4.257], [0.0, 0.0, 4.257], [-4.007, 1.991, 5.665], [-4.015, 6.026, 5.692], [0.02, 2.017, 5.679], [-1.993, 2.019, 7.067], [-1.988, 5.986, 7.086], [2.006, 2.017, 7.125], [-5.966, 3.977, 8.454], [1.878, 4.083, 8.547], [-2.152, 3.972, 8.562], [-4.006, 7.941, 9.767], [-4.143, 3.856, 10.164], [-0.29, 4.35, 10.173], [-2.021, 1.996, 10.569], [0.732, 2.009, 10.832], [-3.316, 6.222, 11.491], [-0.847, 6.201, 12.219], [-0.273, 0.329, 12.586], [-5.554, 5.471, 12.706], [-2.864, 4.027, 12.776], [-0.114, 3.289, 12.827], [-2.512, 1.434, 12.962], [-3.178, 6.375, 14.295], [2.2, 3.605, 14.701], [-0.424, 5.237, 14.766], [-4.822, 3.966, 14.915], [0.64, 1.2, 15.119], [-1.803, 2.653, 15.108], [-2.518, 4.689, 16.753], [-5.146, 6.018, 16.832], [0.224, 3.388, 16.9], [-3.968, 2.22, 17.314], [-6.612, 3.466, 17.11], [-1.306, 0.887, 17.236], [-4.47, 4.288, 19.008], [0.949, 1.575, 18.979], [-1.725, 2.946, 19.068], [-1.951, 5.791, 19.346], [-4.587, 7.162, 19.393], [0.796, 4.436, 19.488], [-6.364, 3.832, 21.239], [-0.978, 1.222, 21.348], [-3.751, 2.486, 21.179], [-3.91, 5.386, 21.496], [1.543, 2.681, 21.504], [-1.359, 4.038, 21.654]]}}, {"contact_face": "(0001)", "contact_strains_percent": [2.3, -1.5], "area_angstrom2": 112.8, "formula": "Al56As64Ti104", "electron_barrier_eV": 0.78, "hole_barrier_eV": 1.22, "interface_energy_J_per_m2": -0.14, "rough_electron_barriers_at_the_semiconductors_upper_and_lower_faces_from_the_field_in_its_middle_eV": [0.84, 0.71], "k_mesh": [4, 2, 1], "largest_force_eV_per_angstrom": 0.072, "relaxation_settled": true, "thickest_mixed_layer_angstrom": 2.8, "contact_atoms": 104, "contact_atoms_over_3.6_angstrom_from_the_semiconductors": 53, "structure_from_the_learned_potential": {"lattice_angstrom": [[4.014, 8.028, 0.0], [-12.041, 4.014, 0.0], [4.154, -5.241, 39.262]], "species": ["Ti", "Ti", "Ti", "Ti", "Ti", "Ti", "Ti", "Ti", "Ti", "Ti", "Ti", "Ti", "Ti", "Ti", "Ti", "Ti", "As", "As", "Ti", "Ti", "As", "Ti", "Ti", "Ti", "Ti", "Ti", "Ti", "Ti", "Ti", "Ti", "Ti", "Ti", "As", "As", "As", "As", "Al", "Ti", "Ti", "Al", "Al", "Al", "Al", "Al", "Al", "As", "As", "As", "As", "As", "As", "As", "Al", "Al", "Al", "Al", "Al", "Al", "Al", "As", "As", "As", "As", "As", "As", "As", "Al", "Al", "Al", "Al", "Al", "Al", "Al", "As", "As", "As", "As", "As", "As", "As", "Al", "Al", "Al", "Al", "Al", "Al", "Al", "As", "As", "As", "As", "As", "As", "As", "Al", "Al", "Al", "Al", "Al", "Al", "Al", "As", "As", "As", "As", "As", "As", "As", "Al", "Al", "Al", "Al", "Al", "Al", "Al", "As", "As", "As", "As", "As", "As", "As", "Al", "Al", "Al", "Al", "Al", "Al", "Al", "As", "As", "As", "As", "As", "As", "As", "Al", "Al", "Al", "Al", "Al", "Al", "Al", "Ti", "As", "As", "As", "Ti", "Ti", "Ti", "Ti", "Ti", "Ti", "Ti", "As", "Ti", "Ti", "Ti", "Ti", "As", "As", "As", "Ti", "As", "Ti", "Ti", "Ti", "Ti", "Ti", "Ti", "Ti", "Ti", "Ti", "Ti", "Ti", "Ti", "Ti", "Ti", "Ti", "Ti", "Ti", "Ti", "Ti", "Ti", "Ti", "Ti", "Ti", "Ti", "Ti", "Ti", "Ti", "Ti", "Ti", "Ti", "Ti", "Ti", "Ti", "Ti", "Ti", "Ti", "Ti", "Ti", "Ti", "Ti", "Ti", "Ti", "Ti", "Ti", "Ti", "Ti", "Ti", "Ti", "Ti", "Ti", "Ti", "Ti", "Ti", "Ti", "Ti", "Ti", "Ti", "Ti", "Ti", "Ti"], "cartesian_positions_angstrom": [[-10.437, 6.232, -15.263], [-9.022, 8.869, -15.286], [-2.571, 4.572, -15.182], [-7.559, 11.277, -15.23], [-1.075, 1.823, -15.176], [-6.015, 8.735, -15.174], [-4.193, 6.616, -15.045], [-7.53, 6.281, -15.146], [-1.398, 7.199, -15.116], [1.716, 7.45, -15.125], [-3.938, 1.897, -15.019], [-3.286, 9.387, -14.91], [-8.946, 3.812, -14.922], [0.433, 4.991, -14.647], [-5.943, 4.009, -14.566], [-1.002, 3.494, -13.204], [-7.732, 7.994, -13.218], [0.235, 7.143, -12.967], [-11.534, 4.582, -12.965], [-3.784, 3.81, -12.908], [-7.651, 2.891, -12.841], [-5.677, 6.456, -12.863], [-10.167, 7.259, -12.86], [-1.416, 9.337, -12.784], [-6.124, 9.983, -12.804], [2.622, 6.082, -12.713], [-2.042, 6.062, -12.597], [-2.299, 1.206, -12.552], [-8.074, 5.452, -12.409], [-3.868, 8.417, -12.08], [-5.897, 3.91, -11.311], [0.421, 4.996, -11.268], [0.012, 2.274, -11.178], [-4.068, 5.859, -10.998], [-7.644, 10.884, -10.999], [-4.062, 2.209, -10.829], [-2.036, 3.644, -10.801], [-8.064, 8.268, -10.716], [0.048, 7.788, -10.428], [-9.7, 5.978, -10.162], [-6.67, 6.047, -10.075], [-5.432, 9.868, -10.022], [-2.582, 9.645, -9.963], [2.236, 6.29, -9.818], [-1.904, 6.06, -9.685], [-9.961, 8.06, -8.65], [-6.162, 3.926, -8.644], [-9.916, 3.985, -8.629], [1.976, 8.334, -8.572], [-6.144, 7.961, -8.549], [-2.025, 3.996, -8.4], [-1.898, 8.037, -8.291], [-12.004, 4.034, -7.244], [-4.126, 3.977, -7.161], [0.052, 3.992, -7.131], [-4.082, 7.987, -7.099], [-8.059, 4.032, -7.089], [-8.062, 8.072, -7.032], [0.162, 8.024, -6.971], [0.031, 1.984, -5.726], [0.021, 5.973, -5.672], [-8.029, 6.029, -5.669], [-8.033, 10.107, -5.704], [-4.018, 2.036, -5.656], [-4.043, 5.976, -5.708], [-4.028, 10.021, -5.705], [-6.021, 10.034, -4.257], [-10.034, 6.021, -4.257], [-6.021, 2.007, -4.257], [-6.021, 6.021, -4.257], [2.007, 6.021, -4.257], [-2.007, 2.007, -4.257], [-2.007, 6.021, -4.257], [-10.034, 4.014, -2.838], [2.007, 4.014, -2.838], [-6.021, 4.014, -2.838], [-6.021, 8.028, -2.838], [2.007, 8.028, -2.838], [-2.007, 4.014, -2.838], [-2.007, 8.028, -2.838], [-4.014, 8.028, -1.419], [-8.028, 4.014, -1.419], [0.0, 8.028, -1.419], [-4.014, 4.014, -1.419], [-8.028, 8.028, -1.419], [0.0, 0.0, -1.419], [0.0, 4.014, -1.419], [-4.014, 10.034, 0.0], [-8.028, 6.021, 0.0], [-4.014, 2.007, 0.0], [-4.014, 6.021, 0.0], [-8.028, 10.034, 0.0], [0.0, 2.007, 0.0], [0.0, 6.021, 0.0], [-2.007, 6.021, 1.419], [-6.021, 2.007, 1.419], [2.007, 6.021, 1.419], [-2.007, 2.007, 1.419], [-6.021, 6.021, 1.419], [-6.021, 10.034, 1.419], [-10.034, 6.021, 1.419], [-2.007, 8.028, 2.838], [-6.021, 4.014, 2.838], [2.007, 8.028, 2.838], [-2.007, 4.014, 2.838], [-6.021, 8.028, 2.838], [-10.034, 4.014, 2.838], [2.007, 4.014, 2.838], [0.0, 4.014, 4.257], [0.0, 8.028, 4.257], [-8.028, 8.028, 4.257], [0.0, 0.0, 4.257], [-4.014, 4.014, 4.257], [-4.014, 8.028, 4.257], [-8.028, 4.014, 4.257], [0.038, 6.022, 5.644], [-4.033, 2.009, 5.705], [-7.962, 10.037, 5.675], [-0.007, 2.014, 5.704], [-4.092, 6.005, 5.697], [-3.956, 10.025, 5.713], [-8.081, 6.029, 5.707], [-2.005, 5.916, 6.971], [2.064, 6.086, 7.039], [-2.026, 1.944, 7.092], [-5.958, 9.978, 7.11], [-10.072, 6.181, 7.163], [-5.993, 2.053, 7.188], [-6.114, 6.035, 7.163], [-1.953, 7.908, 8.334], [-10.017, 4.024, 8.395], [-2.063, 3.943, 8.492], [1.953, 4.244, 8.573], [-6.125, 7.994, 8.668], [2.128, 7.99, 8.626], [-5.939, 4.117, 8.747], [-3.886, 7.533, 9.757], [-0.103, 7.472, 9.884], [-0.173, 4.498, 10.019], [-7.631, 11.572, 10.163], [-8.16, 8.747, 10.128], [-8.178, 3.996, 9.936], [-3.697, 4.645, 10.253], [-1.661, 1.711, 10.542], [0.88, 2.268, 10.696], [-4.286, 1.84, 10.839], [-3.69, 9.742, 10.891], [-6.269, 6.335, 10.924], [-6.064, 3.707, 11.638], [-1.632, 5.818, 12.178], [-8.41, 10.369, 12.413], [-9.2, 7.449, 12.397], [0.333, 7.951, 12.551], [-4.16, 7.84, 12.504], [-8.218, 5.019, 12.474], [-10.955, 4.8, 12.704], [-5.374, 10.587, 12.596], [-3.117, 3.108, 12.679], [-0.311, 3.359, 12.712], [-6.675, 8.335, 12.655], [1.141, 5.53, 12.772], [-4.457, 5.344, 12.725], [-1.925, 9.604, 12.844], [-1.486, 0.978, 13.033], [-6.459, 6.168, 14.242], [-7.64, 3.334, 14.633], [-0.478, 6.433, 14.755], [-4.923, 3.601, 14.743], [2.347, 6.963, 14.859], [-9.322, 5.783, 14.85], [-3.442, 6.281, 14.868], [-3.299, 1.246, 14.978], [-8.028, 8.515, 14.905], [-5.002, 8.759, 14.889], [1.209, 4.11, 14.993], [-6.687, 11.183, 14.989], [-1.834, 3.944, 15.028], [-0.186, 1.58, 15.151], [-2.107, 8.748, 15.17], [-6.421, 7.75, 17.068], [-5.041, 10.454, 17.182], [-8.031, 10.23, 17.226], [1.129, 5.884, 17.23], [-7.656, 5.08, 16.96], [-10.595, 4.851, 17.315], [-1.597, 0.563, 17.28], [-0.48, 8.212, 17.276], [-3.545, 7.951, 17.266], [-9.332, 7.466, 17.266], [-0.222, 3.277, 17.346], [-3.262, 2.937, 17.225], [-6.173, 2.629, 17.164], [-1.873, 5.666, 17.185], [-4.849, 5.329, 17.057], [-7.994, 8.514, 19.549], [-6.63, 11.11, 19.59], [2.424, 6.847, 19.648], [-0.513, 6.486, 19.565], [-9.245, 5.854, 19.584], [-0.228, 1.466, 19.593], [-3.195, 1.189, 19.577], [-2.121, 8.96, 19.501], [-5.052, 8.764, 19.529], [1.132, 4.182, 19.659], [-1.858, 3.838, 19.55], [-4.808, 3.628, 19.452], [-7.757, 3.429, 19.507], [-3.438, 6.241, 19.488], [-6.377, 6.084, 19.401], [-6.458, 7.818, 21.8], [-4.952, 10.465, 21.933], [-7.998, 10.283, 21.931], [1.088, 6.004, 22.083], [-7.672, 5.086, 21.944], [-10.602, 4.908, 21.83], [-1.542, 0.565, 21.963], [-0.632, 8.186, 21.846], [-3.492, 7.898, 21.792], [-9.322, 7.654, 21.969], [-0.189, 3.148, 21.93], [-3.257, 2.877, 21.82], [-6.197, 2.598, 21.741], [-1.811, 5.469, 21.869], [-4.839, 5.337, 21.737]]}, "structure_relaxed_in_r2scan": {"lattice_angstrom": [[4.014, 8.028, 0.0], [-12.041, 4.014, 0.0], [4.082, -5.356, 39.156]], "species": ["Ti", "Ti", "Ti", "Ti", "Ti", "Ti", "Ti", "Ti", "Ti", "Ti", "Ti", "Ti", "Ti", "Ti", "Ti", "Ti", "As", "As", "Ti", "Ti", "As", "Ti", "Ti", "Ti", "Ti", "Ti", "Ti", "Ti", "Ti", "Ti", "Ti", "Ti", "As", "As", "As", "As", "Al", "Ti", "Ti", "Al", "Al", "Al", "Al", "Al", "Al", "As", "As", "As", "As", "As", "As", "As", "Al", "Al", "Al", "Al", "Al", "Al", "Al", "As", "As", "As", "As", "As", "As", "As", "Al", "Al", "Al", "Al", "Al", "Al", "Al", "As", "As", "As", "As", "As", "As", "As", "Al", "Al", "Al", "Al", "Al", "Al", "Al", "As", "As", "As", "As", "As", "As", "As", "Al", "Al", "Al", "Al", "Al", "Al", "Al", "As", "As", "As", "As", "As", "As", "As", "Al", "Al", "Al", "Al", "Al", "Al", "Al", "As", "As", "As", "As", "As", "As", "As", "Al", "Al", "Al", "Al", "Al", "Al", "Al", "As", "As", "As", "As", "As", "As", "As", "Al", "Al", "Al", "Al", "Al", "Al", "Al", "Ti", "As", "As", "As", "Ti", "Ti", "Ti", "Ti", "Ti", "Ti", "Ti", "As", "Ti", "Ti", "Ti", "Ti", "As", "As", "As", "Ti", "As", "Ti", "Ti", "Ti", "Ti", "Ti", "Ti", "Ti", "Ti", "Ti", "Ti", "Ti", "Ti", "Ti", "Ti", "Ti", "Ti", "Ti", "Ti", "Ti", "Ti", "Ti", "Ti", "Ti", "Ti", "Ti", "Ti", "Ti", "Ti", "Ti", "Ti", "Ti", "Ti", "Ti", "Ti", "Ti", "Ti", "Ti", "Ti", "Ti", "Ti", "Ti", "Ti", "Ti", "Ti", "Ti", "Ti", "Ti", "Ti", "Ti", "Ti", "Ti", "Ti", "Ti", "Ti", "Ti", "Ti", "Ti", "Ti", "Ti", "Ti"], "cartesian_positions_angstrom": [[-10.432, 6.287, -15.226], [-9.003, 8.955, -15.278], [-2.703, 4.676, -15.14], [-7.58, 11.362, -15.193], [-1.072, 1.859, -15.144], [-6.006, 8.814, -15.175], [-4.028, 6.919, -14.88], [-7.535, 6.368, -15.167], [-1.327, 7.172, -15.071], [1.633, 7.529, -15.11], [-3.876, 2.017, -15.002], [-3.274, 9.54, -15.082], [-8.944, 3.901, -14.954], [0.45, 5.009, -14.627], [-5.939, 4.044, -14.59], [-1.066, 3.547, -13.193], [-7.711, 8.023, -13.22], [0.243, 7.082, -12.903], [-11.504, 4.617, -12.912], [-3.821, 3.875, -12.879], [-7.638, 2.898, -12.88], [-5.701, 6.425, -12.83], [-10.168, 7.291, -12.811], [-1.458, 9.279, -12.877], [-6.118, 10.076, -12.824], [2.649, 6.128, -12.718], [-2.06, 6.061, -12.527], [-2.317, 1.208, -12.613], [-8.1, 5.466, -12.391], [-3.915, 8.367, -12.169], [-5.915, 3.889, -11.293], [0.436, 4.973, -11.243], [-0.041, 2.328, -11.139], [-4.105, 5.882, -10.926], [-7.639, 10.876, -10.974], [-4.092, 2.144, -10.905], [-2.103, 3.643, -10.777], [-8.115, 8.23, -10.743], [0.079, 7.763, -10.4], [-9.761, 5.973, -10.198], [-6.635, 6.052, -10.016], [-5.407, 9.834, -10.08], [-2.515, 9.501, -10.087], [2.281, 6.295, -9.802], [-1.943, 6.066, -9.652], [-9.945, 8.042, -8.632], [-6.162, 3.876, -8.639], [-9.928, 3.966, -8.643], [1.962, 8.333, -8.536], [-6.124, 7.984, -8.523], [-2.035, 3.965, -8.382], [-1.911, 8.046, -8.253], [-11.998, 4.022, -7.241], [-4.138, 3.988, -7.165], [0.056, 3.989, -7.141], [-4.086, 7.979, -7.069], [-8.068, 4.029, -7.101], [-8.049, 8.079, -7.026], [0.152, 8.029, -6.948], [0.03, 1.982, -5.722], [0.02, 5.965, -5.665], [-8.027, 6.03, -5.668], [-8.031, 10.108, -5.686], [-4.019, 2.049, -5.642], [-4.041, 5.973, -5.688], [-4.027, 10.027, -5.691], [-6.021, 10.034, -4.257], [-10.034, 6.021, -4.257], [-6.021, 2.007, -4.257], [-6.021, 6.021, -4.257], [2.007, 6.021, -4.257], [-2.007, 2.007, -4.257], [-2.007, 6.021, -4.257], [-10.034, 4.014, -2.838], [2.007, 4.014, -2.838], [-6.021, 4.014, -2.838], [-6.021, 8.028, -2.838], [2.007, 8.028, -2.838], [-2.007, 4.014, -2.838], [-2.007, 8.028, -2.838], [-4.014, 8.028, -1.419], [-8.028, 4.014, -1.419], [0.0, 8.028, -1.419], [-4.014, 4.014, -1.419], [-8.028, 8.028, -1.419], [0.0, 0.0, -1.419], [0.0, 4.014, -1.419], [-4.014, 10.034, 0.0], [-8.028, 6.021, 0.0], [-4.014, 2.007, 0.0], [-4.014, 6.021, 0.0], [-8.028, 10.034, 0.0], [0.0, 2.007, 0.0], [0.0, 6.021, 0.0], [-2.007, 6.021, 1.419], [-6.021, 2.007, 1.419], [2.007, 6.021, 1.419], [-2.007, 2.007, 1.419], [-6.021, 6.021, 1.419], [-6.021, 10.034, 1.419], [-10.034, 6.021, 1.419], [-2.007, 8.028, 2.838], [-6.021, 4.014, 2.838], [2.007, 8.028, 2.838], [-2.007, 4.014, 2.838], [-6.021, 8.028, 2.838], [-10.034, 4.014, 2.838], [2.007, 4.014, 2.838], [0.0, 4.014, 4.257], [0.0, 8.028, 4.257], [-8.028, 8.028, 4.257], [0.0, 0.0, 4.257], [-4.014, 4.014, 4.257], [-4.014, 8.028, 4.257], [-8.028, 4.014, 4.257], [0.054, 6.029, 5.619], [-4.021, 2.005, 5.682], [-7.95, 10.036, 5.678], [0.009, 2.0, 5.674], [-4.086, 6.021, 5.669], [-3.954, 10.033, 5.716], [-8.065, 6.028, 5.706], [-1.996, 5.959, 6.938], [2.065, 6.05, 7.042], [-2.003, 1.889, 7.068], [-5.945, 9.984, 7.139], [-10.071, 6.164, 7.159], [-5.968, 2.064, 7.19], [-6.085, 6.055, 7.16], [-1.904, 7.929, 8.334], [-10.019, 4.032, 8.431], [-2.005, 3.943, 8.327], [1.912, 4.207, 8.553], [-6.081, 7.985, 8.691], [2.12, 7.956, 8.614], [-5.841, 4.148, 8.731], [-3.779, 7.528, 9.832], [-0.128, 7.433, 9.988], [-0.297, 4.522, 10.012], [-7.615, 11.528, 10.203], [-8.205, 8.646, 10.116], [-8.099, 4.086, 9.861], [-3.48, 4.471, 10.195], [-1.729, 1.42, 10.679], [0.735, 2.329, 10.747], [-4.279, 1.876, 10.854], [-3.734, 9.807, 10.864], [-6.38, 6.346, 10.927], [-6.143, 3.752, 11.726], [-1.782, 5.941, 12.04], [-8.482, 10.341, 12.392], [-9.283, 7.47, 12.444], [0.272, 8.008, 12.618], [-4.225, 7.912, 12.514], [-8.354, 5.044, 12.438], [-11.092, 4.82, 12.75], [-5.459, 10.616, 12.575], [-3.228, 3.23, 12.691], [-0.425, 3.437, 12.713], [-6.76, 8.344, 12.714], [1.051, 5.57, 12.802], [-4.542, 5.428, 12.709], [-1.992, 9.652, 12.834], [-1.616, 1.162, 13.218], [-6.597, 6.135, 14.203], [-7.738, 3.324, 14.623], [-0.582, 6.389, 14.816], [-4.993, 3.61, 14.737], [2.29, 6.977, 14.88], [-9.39, 5.748, 14.859], [-3.542, 6.252, 14.907], [-3.459, 1.206, 15.064], [-8.148, 8.487, 14.962], [-5.051, 8.77, 14.917], [1.076, 4.067, 15.009], [-6.754, 11.192, 14.979], [-1.92, 3.776, 15.059], [-0.154, 1.472, 15.281], [-2.182, 8.676, 15.173], [-6.461, 7.717, 17.069], [-5.096, 10.4, 17.205], [-8.079, 10.24, 17.178], [1.102, 5.824, 17.218], [-7.72, 5.052, 16.992], [-10.573, 4.788, 17.35], [-1.697, 0.531, 17.274], [-0.522, 8.157, 17.311], [-3.622, 7.894, 17.26], [-9.43, 7.399, 17.237], [-0.259, 3.278, 17.367], [-3.368, 2.863, 17.249], [-6.244, 2.625, 17.117], [-1.928, 5.616, 17.146], [-4.877, 5.278, 17.099], [-8.056, 8.47, 19.484], [-6.671, 11.08, 19.573], [2.36, 6.853, 19.591], [-0.587, 6.413, 19.506], [-9.292, 5.852, 19.567], [-0.303, 1.409, 19.537], [-3.188, 1.149, 19.624], [-2.204, 8.949, 19.42], [-5.124, 8.721, 19.543], [1.136, 4.184, 19.636], [-1.968, 3.857, 19.469], [-4.926, 3.56, 19.441], [-7.831, 3.371, 19.48], [-3.489, 6.218, 19.477], [-6.427, 6.04, 19.357], [-6.521, 7.753, 21.726], [-5.015, 10.459, 21.957], [-8.04, 10.191, 21.792], [1.078, 6.051, 21.984], [-7.698, 5.001, 21.836], [-10.67, 4.911, 21.772], [-1.473, 0.533, 21.98], [-0.72, 8.17, 21.738], [-3.521, 7.882, 21.717], [-9.314, 7.597, 21.959], [-0.332, 3.146, 21.735], [-3.278, 2.9, 21.748], [-6.263, 2.512, 21.7], [-1.853, 5.448, 21.83], [-4.889, 5.338, 21.685]]}}, {"contact_face": "(10-10)", "contact_strains_percent": [1.9, -3.3], "area_angstrom2": 80.6, "formula": "Al39As46Ti58", "electron_barrier_eV": 0.79, "hole_barrier_eV": 1.2, "interface_energy_J_per_m2": -0.09, "rough_electron_barriers_at_the_semiconductors_upper_and_lower_faces_from_the_field_in_its_middle_eV": [1.08, 0.5], "k_mesh": [6, 2, 1], "largest_force_eV_per_angstrom": 0.102, "relaxation_settled": true, "thickest_mixed_layer_angstrom": 2.7, "contact_atoms": 58, "contact_atoms_over_3.6_angstrom_from_the_semiconductors": 25, "structure_from_the_learned_potential": {"lattice_angstrom": [[4.014, 4.014, 0.0], [-12.041, 8.028, 0.0], [2.458, -4.969, 35.618]], "species": ["Ti", "Ti", "Ti", "Ti", "Ti", "Ti", "Ti", "Ti", "Ti", "Ti", "Ti", "Ti", "As", "As", "As", "Ti", "Ti", "As", "As", "Al", "Ti", "Al", "Ti", "Al", "Ti", "Al", "As", "As", "As", "As", "As", "Al", "Al", "Al", "Al", "Al", "As", "As", "As", "As", "As", "Al", "Al", "Al", "Al", "Al", "As", "As", "As", "As", "As", "Al", "Al", "Al", "Al", "Al", "As", "As", "As", "As", "As", "Al", "Al", "Al", "Al", "Al", "As", "As", "As", "As", "As", "Al", "Al", "Al", "Al", "Al", "As", "As", "As", "As", "As", "Al", "Al", "Al", "Al", "Al", "As", "As", "As", "As", "As", "Al", "Al", "Al", "Ti", "Al", "Al", "As", "As", "As", "As", "Ti", "Ti", "Ti", "Ti", "As", "Ti", "Ti", "Ti", "Ti", "As", "Ti", "Ti", "Ti", "Ti", "Ti", "Ti", "Ti", "Ti", "Ti", "Ti", "Ti", "Ti", "Ti", "Ti", "Ti", "Ti", "Ti", "Ti", "Ti", "Ti", "Ti", "Ti", "Ti", "Ti", "Ti", "Ti", "Ti", "Ti", "Ti", "Ti", "Ti", "Ti"], "cartesian_positions_angstrom": [[-8.933, 11.152, -14.73], [-7.683, 5.812, -14.593], [-2.415, 4.504, -14.548], [-0.373, 6.47, -14.594], [-5.651, 7.97, -14.435], [-10.954, 9.209, -14.451], [-1.427, 2.062, -13.116], [-2.342, 7.84, -12.885], [-4.484, 5.849, -12.883], [1.366, 3.399, -12.716], [-9.733, 7.099, -12.81], [-8.059, 9.366, -12.584], [-6.988, 6.879, -12.37], [3.887, 3.96, -12.362], [-3.58, 3.404, -12.353], [-1.272, 5.212, -12.028], [-4.982, 8.677, -11.514], [-0.231, 2.985, -10.92], [-3.309, 6.652, -10.811], [-6.472, 5.425, -10.327], [-2.513, 1.948, -10.364], [-9.743, 10.138, -10.258], [-8.21, 7.7, -10.246], [-6.794, 10.253, -10.279], [-3.961, 4.281, -10.015], [-1.319, 5.803, -9.363], [-6.032, 7.981, -8.884], [-10.163, 8.11, -8.661], [2.081, 4.057, -8.64], [-2.106, 3.709, -8.317], [-5.899, 4.003, -8.271], [-8.029, 8.041, -7.232], [0.108, 3.942, -7.165], [-4.112, 8.049, -7.197], [3.959, 4.047, -7.112], [-3.969, 4.039, -6.8], [0.014, 1.999, -5.669], [-8.043, 6.044, -5.765], [-8.017, 10.019, -5.749], [-0.008, 5.922, -5.651], [-4.018, 6.138, -5.636], [-6.021, 10.034, -4.257], [-2.007, 6.021, -4.257], [-6.021, 6.021, -4.257], [-10.034, 10.034, -4.257], [-2.007, 2.007, -4.257], [-10.034, 8.028, -2.838], [-2.007, 8.028, -2.838], [-6.021, 8.028, -2.838], [2.007, 4.014, -2.838], [-2.007, 4.014, -2.838], [-4.014, 8.028, -1.419], [0.0, 4.014, -1.419], [-4.014, 4.014, -1.419], [-8.028, 8.028, -1.419], [4.014, 4.014, -1.419], [-8.028, 6.021, 0.0], [0.0, 6.021, 0.0], [-4.014, 6.021, 0.0], [-8.028, 10.034, 0.0], [0.0, 2.007, 0.0], [-2.007, 6.021, 1.419], [2.007, 2.007, 1.419], [-2.007, 2.007, 1.419], [-6.021, 6.021, 1.419], [-6.021, 10.034, 1.419], [-2.007, 8.028, 2.838], [2.007, 4.014, 2.838], [-2.007, 4.014, 2.838], [-6.021, 8.028, 2.838], [-10.034, 8.028, 2.838], [0.0, 4.014, 4.257], [-8.028, 8.028, 4.257], [4.014, 4.014, 4.257], [-4.014, 4.014, 4.257], [-4.014, 8.028, 4.257], [0.028, 6.058, 5.658], [-8.045, 10.028, 5.72], [-0.038, 1.984, 5.68], [-4.011, 6.012, 5.713], [-7.984, 6.018, 5.668], [-5.972, 9.956, 7.055], [-1.947, 6.088, 7.09], [1.94, 2.044, 7.115], [-2.026, 2.07, 7.143], [-6.021, 5.937, 7.165], [-9.98, 7.96, 8.405], [1.469, 4.051, 8.432], [-1.794, 4.125, 8.514], [-5.753, 7.999, 8.539], [-2.184, 7.976, 8.679], [-3.958, 4.601, 9.404], [-7.882, 7.887, 9.589], [2.457, 3.841, 10.544], [-0.208, 4.195, 10.616], [-4.585, 7.108, 10.63], [-10.484, 7.92, 10.793], [-0.053, 1.674, 10.888], [-8.32, 9.9, 11.07], [-3.6, 2.699, 11.11], [-7.524, 6.059, 11.222], [-5.584, 4.411, 11.47], [-6.036, 9.455, 12.113], [-1.938, 1.456, 12.663], [-8.523, 7.926, 12.681], [-3.125, 6.576, 12.728], [1.649, 2.154, 12.838], [-7.752, 11.555, 13.351], [-5.817, 6.862, 13.148], [-2.805, 4.051, 13.212], [-0.281, 3.764, 13.296], [-0.729, 6.173, 13.292], [-3.867, 8.911, 13.453], [-7.089, 8.889, 14.753], [-9.38, 6.802, 14.918], [-3.909, 5.68, 15.088], [-1.875, 7.742, 15.079], [-0.456, 1.951, 15.065], [1.568, 4.075, 15.095], [-6.662, 6.238, 15.851], [-9.86, 9.406, 15.634], [-1.236, 4.789, 15.766], [-4.576, 8.24, 16.029], [-7.929, 11.451, 16.086], [-3.285, 2.842, 15.784], [-8.281, 7.874, 17.51], [0.461, 3.098, 17.499], [-2.821, 6.527, 17.556], [-6.286, 9.807, 17.495], [-1.606, 1.176, 17.59], [-4.921, 4.592, 17.574], [-5.511, 7.217, 18.48], [-8.96, 10.538, 18.479], [-0.231, 5.88, 18.451], [-7.636, 5.217, 18.552], [-10.912, 8.444, 18.539], [-2.212, 3.832, 18.484], [-7.276, 8.818, 19.913], [1.36, 4.18, 20.086], [-1.893, 7.529, 20.164], [-9.356, 6.782, 20.383], [-0.63, 2.14, 20.151], [-3.831, 5.523, 20.117]]}, "structure_relaxed_in_r2scan": {"lattice_angstrom": [[4.014, 4.014, 0.0], [-12.041, 8.028, 0.0], [2.371, -4.949, 35.523]], "species": ["Ti", "Ti", "Ti", "Ti", "Ti", "Ti", "Ti", "Ti", "Ti", "Ti", "Ti", "Ti", "As", "As", "As", "Ti", "Ti", "As", "As", "Al", "Ti", "Al", "Ti", "Al", "Ti", "Al", "As", "As", "As", "As", "As", "Al", "Al", "Al", "Al", "Al", "As", "As", "As", "As", "As", "Al", "Al", "Al", "Al", "Al", "As", "As", "As", "As", "As", "Al", "Al", "Al", "Al", "Al", "As", "As", "As", "As", "As", "Al", "Al", "Al", "Al", "Al", "As", "As", "As", "As", "As", "Al", "Al", "Al", "Al", "Al", "As", "As", "As", "As", "As", "Al", "Al", "Al", "Al", "Al", "As", "As", "As", "As", "As", "Al", "Al", "Al", "Ti", "Al", "Al", "As", "As", "As", "As", "Ti", "Ti", "Ti", "Ti", "As", "Ti", "Ti", "Ti", "Ti", "As", "Ti", "Ti", "Ti", "Ti", "Ti", "Ti", "Ti", "Ti", "Ti", "Ti", "Ti", "Ti", "Ti", "Ti", "Ti", "Ti", "Ti", "Ti", "Ti", "Ti", "Ti", "Ti", "Ti", "Ti", "Ti", "Ti", "Ti", "Ti", "Ti", "Ti", "Ti", "Ti"], "cartesian_positions_angstrom": [[-8.848, 11.104, -14.708], [-7.629, 5.799, -14.579], [-2.367, 4.468, -14.52], [-0.298, 6.443, -14.558], [-5.545, 7.964, -14.425], [-10.868, 9.213, -14.454], [-1.449, 2.058, -13.096], [-2.416, 7.717, -12.91], [-4.546, 5.748, -12.855], [1.433, 3.386, -12.655], [-9.696, 7.109, -12.769], [-8.039, 9.412, -12.498], [-6.955, 6.957, -12.397], [3.948, 4.001, -12.376], [-3.553, 3.38, -12.302], [-1.299, 5.182, -12.008], [-5.009, 8.617, -11.492], [-0.247, 2.985, -10.92], [-3.372, 6.615, -10.795], [-6.494, 5.345, -10.433], [-2.462, 1.964, -10.298], [-9.753, 10.091, -10.236], [-8.134, 7.651, -10.243], [-6.719, 10.238, -10.199], [-3.981, 4.261, -9.998], [-1.382, 5.836, -9.374], [-6.027, 8.018, -8.813], [-10.146, 8.105, -8.626], [2.061, 4.014, -8.619], [-2.081, 3.726, -8.301], [-5.914, 4.028, -8.271], [-8.035, 8.039, -7.208], [0.107, 3.941, -7.136], [-4.11, 8.066, -7.182], [3.95, 4.034, -7.104], [-3.968, 4.054, -6.817], [0.011, 1.99, -5.657], [-8.04, 6.048, -5.741], [-8.022, 10.02, -5.728], [-0.007, 5.936, -5.647], [-4.017, 6.146, -5.632], [-6.021, 10.034, -4.257], [-2.007, 6.021, -4.257], [-6.021, 6.021, -4.257], [-10.034, 10.034, -4.257], [-2.007, 2.007, -4.257], [-10.034, 8.028, -2.838], [-2.007, 8.028, -2.838], [-6.021, 8.028, -2.838], [2.007, 4.014, -2.838], [-2.007, 4.014, -2.838], [-4.014, 8.028, -1.419], [0.0, 4.014, -1.419], [-4.014, 4.014, -1.419], [-8.028, 8.028, -1.419], [4.014, 4.014, -1.419], [-8.028, 6.021, 0.0], [0.0, 6.021, 0.0], [-4.014, 6.021, 0.0], [-8.028, 10.034, 0.0], [0.0, 2.007, 0.0], [-2.007, 6.021, 1.419], [2.007, 2.007, 1.419], [-2.007, 2.007, 1.419], [-6.021, 6.021, 1.419], [-6.021, 10.034, 1.419], [-2.007, 8.028, 2.838], [2.007, 4.014, 2.838], [-2.007, 4.014, 2.838], [-6.021, 8.028, 2.838], [-10.034, 8.028, 2.838], [0.0, 4.014, 4.257], [-8.028, 8.028, 4.257], [4.014, 4.014, 4.257], [-4.014, 4.014, 4.257], [-4.014, 8.028, 4.257], [0.033, 6.055, 5.64], [-8.038, 10.028, 5.704], [-0.029, 1.985, 5.669], [-4.005, 6.016, 5.697], [-7.989, 6.019, 5.659], [-5.976, 9.967, 7.058], [-1.936, 6.127, 7.082], [1.952, 2.024, 7.107], [-2.024, 2.084, 7.132], [-6.021, 5.943, 7.16], [-9.997, 7.955, 8.414], [1.479, 4.048, 8.382], [-1.815, 4.148, 8.484], [-5.776, 8.005, 8.533], [-2.175, 8.001, 8.651], [-3.958, 4.592, 9.426], [-7.898, 7.843, 9.607], [2.447, 3.842, 10.498], [-0.239, 4.213, 10.585], [-4.772, 7.147, 10.692], [-10.508, 7.924, 10.82], [-0.061, 1.711, 10.784], [-8.344, 9.908, 11.069], [-3.606, 2.661, 11.114], [-7.5, 5.994, 11.198], [-5.491, 4.433, 11.534], [-6.071, 9.46, 12.105], [-1.896, 1.451, 12.63], [-8.509, 7.891, 12.686], [-3.194, 6.466, 12.627], [1.605, 2.1, 12.825], [-7.837, 11.502, 13.464], [-5.89, 6.789, 13.221], [-2.833, 3.986, 13.26], [-0.298, 3.733, 13.268], [-0.772, 6.144, 13.292], [-3.925, 8.804, 13.373], [-7.084, 8.903, 14.769], [-9.347, 6.77, 14.938], [-3.874, 5.65, 15.085], [-1.853, 7.754, 15.061], [-0.47, 1.934, 15.073], [1.588, 4.053, 15.058], [-6.678, 6.265, 15.854], [-9.822, 9.418, 15.648], [-1.228, 4.764, 15.761], [-4.537, 8.213, 15.991], [-7.938, 11.516, 16.126], [-3.28, 2.832, 15.816], [-8.308, 7.864, 17.526], [0.437, 3.086, 17.496], [-2.817, 6.519, 17.566], [-6.275, 9.812, 17.532], [-1.629, 1.156, 17.603], [-4.927, 4.581, 17.58], [-5.514, 7.2, 18.366], [-8.986, 10.526, 18.434], [-0.242, 5.878, 18.377], [-7.628, 5.212, 18.461], [-10.917, 8.448, 18.49], [-2.227, 3.832, 18.388], [-7.273, 8.796, 19.886], [1.334, 4.177, 20.022], [-1.893, 7.516, 20.098], [-9.344, 6.792, 20.308], [-0.618, 2.128, 20.049], [-3.845, 5.524, 20.032]]}}], "notes_on_the_results": {"notes": ["in cells 1, 2, 3 and 4 the two interfaces together are rich in the semiconductor's anions, as the search could choose among a face's endings and add atoms; a real contact with fewer to draw on could have another barrier", "the chemical potentials given are in the middle of the range that the two crystals allow; the search could add or remove atoms at those, as if from a reservoir, and the interface energy includes what that gained; had the two crystals been their only source, with pure elements left over, the same cells would give about 0.2 J/m², or less if those elements reacted in turn", "in all of its cells the two crystals have mixed, so the interface isn't abrupt: the barrier there is that of the mixed layer found, and not of the contact's own crystal and face, and the interface energy includes the heat of that reaction, as far as this thin cell and short search let it go"]}, "run_times": ["structure search with the learned potential PET-MAD, 8 runs (89 to 224 atoms): 297 to 1,070 s each on 16 vCPUs (AMD EPYC).", "r²SCAN relaxation in our DFT code, 3 runs (89 to 145 atoms): 266 to 800 s each on 16 vCPUs (AMD EPYC, Intel Xeon).", "r²SCAN single point in our DFT code (145 atoms): 946 s on 16 vCPUs (AMD EPYC).", "r²SCAN single point in our DFT code, 2 runs (89 to 143 atoms): 177 to 223 s each on 16 vCPUs (AMD EPYC, Intel Xeon).", "r²SCAN relaxation in our DFT code (224 atoms): 1,072 s on 60 vCPUs (Intel Xeon).", "r²SCAN single point in our DFT code (224 atoms): 226 s on 60 vCPUs (AMD EPYC)."]}